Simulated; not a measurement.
{"material": "Mo(110) on Si₃N₄(0001) (β-silicon nitride structure)", "family": "metal films on covalent crystals", "design": {"metal": "Mo(110)", "substrate": "Si3N4(0001)"}, "interface": "Mo(110) on Si₃N₄(0001) (β-silicon nitride structure)", "metal_structure": "bcc", "model": "A clean film on a clean face, at 0 K. It is strained to a common cell with at least six of its atoms to a layer, and never to a smaller one or a multiple of that, even where the two lattices match, so it usually meets the face at many different sites. The work of adhesion is the work to part them, or twice the metal's surface energy if that is less. The contact angle follows from it by the Young–Dupré equation.", "method": "r²SCAN+rVV10 with PAW at 450 eV, in the DFT code. The learned potential PET-MAD searched for the face's reconstruction and the film's placing, and DFT relaxed the lowest that it found, with the ceramic's lower half held and the film's outer layers rigid. There is no dipole correction. Each material's crystal and surface energy, and an insulator's band edges, were calculated once beforehand, and aren't among this design's timed runs.", "check_against_measurements": {"summary": "This method failed its check. The work of adhesion was compared with published wetting, mostly read at second hand. Nearly all is of liquid drops, whose works were divided by 0.78, the median ratio of the liquids' measured tensions to the calculated surface energies. On 27 pairs, changes were 0.65 J/m² off, where 0.45 was allowed and predicting none gives 0.61, and the values were 0.7 J/m² too high on average, perhaps because the measured faces were oxidised. Changes of metal on one crystal were 0.44 off, against 0.70, and changes of crystal 0.92, against 0.36. The angle was not scored, and the height and the barrier are unchecked. Only six of the listed crystals were compared, and no film of Sb, Bi or a compound.", "properties": {}}, "work_of_adhesion_J_per_m2": 3.08, "work_to_part_J_per_m2": 3.08, "work_to_part_before_sides_relax_J_per_m2": 4.36, "work_to_part_by_PET_MAD_J_per_m2": 2.57, "given_back_as_sides_relax_J_per_m2": {"film": 0.29, "ceramic": 0.99}, "contact_angle_degrees": 95, "metal_surface_energy_J_per_m2": 3.37, "ceramic_surface_energy_mean_of_both_faces_J_per_m2": 3.14, "first_layer_above_highest_ceramic_atom_angstrom": 1.8, "first_layer_to_nearest_ceramic_atom": {"Mo–Si": {"least_angstrom": 2.45, "mean_angstrom": 2.75, "film_atoms": 15, "film_atoms_near_the_least": 12, "near_means_within_angstrom": 0.35}, "Mo–N": {"least_angstrom": 2.09, "mean_angstrom": 2.48, "film_atoms": 15, "film_atoms_near_the_least": 11, "near_means_within_angstrom": 0.35}}, "in_the_top_angstrom_of_a_cell_of_the_bare_face": "4 N and 3 Si", "area_angstrom2": 99.9, "film_principal_strains": [-0.0136, -0.0336], "angle_as_laid_between_film_shortest_in_plane_bond_and_face_shortest_repeat_degrees": 19.1, "k_mesh": [4, 2, 1], "electron_barrier_with_HSE06_edges_eV": 3.68, "ceramic_HSE06_gap_on_its_mesh_eV": 5.77, "barrier_range_over_the_middle_atoms_eV": 0.65, "barrier_definition": "The bulk's HSE06 conduction edge, lined up on the electrostatic potential at the slab's middle atoms, less the slab's r²SCAN+rVV10 Fermi level. The range is the span of those atoms' line-ups. That span is between single sites of a thin, relaxed slab, and isn't the mean's error. In 173 test designs the innermost atoms alone moved the mean by at most about 0.25 eV.", "bulk_HSE06_and_r2SCAN_edges_seconds_on_16_CPUs": 40, "structure_relaxed_by_PET_MAD": {"cell_angstrom": [[7.595, 0.0, 0.0], [-0.0, 13.155, 0.0], [0.0, 0.0, 27.583]], "elements": ["Si", "Si", "Si", "Si", "Si", "Si", "N", "N", "N", "N", "N", "N", "N", "N", "Si", "Si", "Si", "Si", "Si", "Si", "N", "N", "N", "N", "N", "N", "N", "N", "Si", "Si", "Si", "Si", "Si", "Si", "N", "N", "N", "N", "N", "N", "N", "N", "Si", "Si", "Si", "Si", "Si", "Si", "N", "N", "N", "N", "N", "N", "N", "N", "Si", "Si", "Si", "Si", "Si", "Si", "N", "N", "N", "N", "N", "N", "N", "N", "Si", "Si", "Si", "Si", "Si", "Si", "N", "N", "N", "N", "N", "N", "N", "N", "Mo", "Mo", "Mo", "Mo", "Mo", "Mo", "Mo", "Mo", "Mo", "Mo", "Mo", "Mo", "Mo", "Mo", "Mo", "Mo", "Mo", "Mo", "Mo", "Mo", "Mo", "Mo", "Mo", "Mo", "Mo", "Mo", "Mo", "Mo", "Mo", "Mo", "Mo", "Mo", "Mo", "Mo", "Mo", "Mo", "Mo", "Mo", "Mo", "Mo", "Mo", "Mo", "Mo", "Mo", "Mo", "Mo", "Mo", "Mo", "Mo", "Mo", "Mo", "Mo", "Mo", "Mo", "Mo", "Mo", "Mo", "Mo", "Mo", "Mo"], "positions_angstrom": [[5.374, 4.94, 6.086], [1.577, 11.517, 6.086], [7.376, 2.885, 6.134], [3.579, 9.463, 6.134], [3.218, 6.413, 6.392], [7.016, 12.99, 6.392], [1.299, 0.071, 6.286], [5.097, 6.649, 6.286], [6.45, 1.471, 6.015], [2.652, 8.049, 6.015], [3.501, 4.756, 5.941], [7.298, 11.334, 5.941], [6.804, 4.268, 5.5], [3.006, 10.845, 5.5], [5.332, 1.457, 7.413], [1.534, 8.035, 7.413], [3.554, 3.791, 7.425], [7.352, 10.368, 7.425], [2.172, 1.129, 7.339], [5.97, 7.707, 7.339], [1.731, 6.329, 7.454], [5.529, 12.906, 7.454], [5.205, 4.229, 7.655], [1.408, 10.807, 7.655], [1.021, 2.484, 7.339], [4.819, 9.061, 7.339], [3.681, 2.038, 7.194], [7.478, 8.616, 7.194], [6.004, 5.059, 8.875], [2.207, 11.636, 8.875], [0.212, 2.671, 8.875], [4.01, 9.248, 8.875], [1.379, 5.426, 8.875], [5.176, 12.003, 8.875], [2.391, 0.204, 8.875], [6.189, 6.781, 8.875], [6.223, 1.969, 8.875], [2.426, 8.546, 8.875], [2.779, 4.405, 8.875], [6.576, 10.982, 8.875], [0.0, 4.385, 8.875], [3.798, 10.962, 8.875], [5.412, 1.491, 10.316], [1.563, 8.102, 10.295], [3.629, 3.934, 10.329], [7.374, 10.526, 10.329], [2.477, 1.167, 10.318], [6.236, 7.766, 10.304], [1.402, 6.371, 10.347], [5.155, 12.93, 10.362], [5.238, 4.579, 10.359], [1.376, 11.185, 10.337], [1.059, 2.169, 10.309], [4.783, 8.721, 10.349], [3.84, 2.218, 10.337], [-0.01, 8.811, 10.279], [6.176, 5.038, 11.7], [2.234, 11.6, 11.735], [0.307, 2.599, 11.834], [3.966, 9.178, 11.84], [1.441, 5.477, 11.859], [5.107, 12.035, 11.887], [2.564, 0.141, 11.674], [6.355, 6.758, 11.656], [6.299, 1.939, 11.724], [2.322, 8.68, 11.722], [2.851, 4.476, 11.788], [6.491, 11.007, 11.752], [0.117, 4.33, 11.939], [3.787, 10.893, 12.002], [5.486, 1.552, 13.172], [1.509, 8.223, 13.167], [3.7, 4.283, 13.282], [-0.305, 10.762, 13.267], [1.82, 0.394, 13.213], [5.515, 6.934, 13.129], [1.424, 6.531, 13.24], [5.023, 13.051, 13.344], [5.225, 5.166, 13.168], [1.155, 11.771, 13.09], [1.051, 1.908, 13.206], [4.539, 8.32, 13.257], [4.299, 2.69, 13.544], [0.03, 9.066, 13.46], [8.404, 6.586, 15.307], [5.91, 5.812, 15.331], [10.883, 5.008, 15.59], [8.514, 9.323, 15.416], [6.002, 8.571, 15.011], [10.983, 7.594, 15.117], [8.552, 11.973, 15.277], [5.976, 11.125, 15.41], [11.057, 10.231, 15.387], [8.388, 14.624, 15.32], [5.986, 13.674, 15.402], [11.095, 12.85, 15.179], [8.39, 4.064, 15.393], [5.796, 16.333, 15.278], [10.923, 15.466, 15.336], [9.647, 5.863, 17.62], [7.128, 4.952, 17.562], [4.62, 4.074, 17.596], [9.712, 8.436, 17.561], [7.139, 7.611, 17.56], [4.658, 6.77, 17.519], [9.741, 11.12, 17.542], [7.176, 10.224, 17.555], [4.631, 9.346, 17.51], [9.679, 13.722, 17.555], [7.179, 12.862, 17.623], [4.627, 11.997, 17.617], [9.642, 16.339, 17.609], [7.142, 15.481, 17.577], [4.607, 14.598, 17.536], [8.424, 6.712, 19.86], [5.892, 5.835, 19.86], [10.956, 4.958, 19.86], [8.424, 9.343, 19.86], [5.892, 8.466, 19.86], [10.956, 7.589, 19.86], [8.424, 11.974, 19.86], [5.892, 11.097, 19.86], [10.956, 10.22, 19.86], [8.424, 14.605, 19.86], [5.892, 13.728, 19.86], [10.956, 12.851, 19.86], [8.424, 4.081, 19.86], [5.892, 16.359, 19.86], [10.956, 15.482, 19.86], [9.69, 5.835, 22.083], [7.158, 4.958, 22.083], [4.627, 4.081, 22.083], [9.69, 8.466, 22.083], [7.158, 7.589, 22.083], [4.627, 6.712, 22.083], [9.69, 11.097, 22.083], [7.158, 10.22, 22.083], [4.627, 9.343, 22.083], [9.69, 13.728, 22.083], [7.158, 12.851, 22.083], [4.627, 11.974, 22.083], [9.69, 16.359, 22.083], [7.158, 15.482, 22.083], [4.627, 14.605, 22.083]]}, "structure_relaxed_by_DFT": {"cell_angstrom": [[7.595, 0.0, 0.0], [-0.0, 13.155, 0.0], [0.0, 0.0, 27.583]], "elements": ["Si", "Si", "Si", "Si", "Si", "Si", "N", "N", "N", "N", "N", "N", "N", "N", "Si", "Si", "Si", "Si", "Si", "Si", "N", "N", "N", "N", "N", "N", "N", "N", "Si", "Si", "Si", "Si", "Si", "Si", "N", "N", "N", "N", "N", "N", "N", "N", "Si", "Si", "Si", "Si", "Si", "Si", "N", "N", "N", "N", "N", "N", "N", "N", "Si", "Si", "Si", "Si", "Si", "Si", "N", "N", "N", "N", "N", "N", "N", "N", "Si", "Si", "Si", "Si", "Si", "Si", "N", "N", "N", "N", "N", "N", "N", "N", "Mo", "Mo", "Mo", "Mo", "Mo", "Mo", "Mo", "Mo", "Mo", "Mo", "Mo", "Mo", "Mo", "Mo", "Mo", "Mo", "Mo", "Mo", "Mo", "Mo", "Mo", "Mo", "Mo", "Mo", "Mo", "Mo", "Mo", "Mo", "Mo", "Mo", "Mo", "Mo", "Mo", "Mo", "Mo", "Mo", "Mo", "Mo", "Mo", "Mo", "Mo", "Mo", "Mo", "Mo", "Mo", "Mo", "Mo", "Mo", "Mo", "Mo", "Mo", "Mo", "Mo", "Mo", "Mo", "Mo", "Mo", "Mo", "Mo", "Mo"], "positions_angstrom": [[5.374, 4.94, 6.086], [1.577, 11.517, 6.086], [7.376, 2.885, 6.134], [3.579, 9.463, 6.134], [3.218, 6.413, 6.392], [7.016, 12.99, 6.392], [1.299, 0.071, 6.286], [5.097, 6.649, 6.286], [6.45, 1.471, 6.015], [2.652, 8.049, 6.015], [3.501, 4.756, 5.941], [7.298, 11.334, 5.941], [6.804, 4.268, 5.5], [3.006, 10.845, 5.5], [5.332, 1.457, 7.413], [1.534, 8.035, 7.413], [3.554, 3.791, 7.425], [7.352, 10.368, 7.425], [2.172, 1.129, 7.339], [5.97, 7.707, 7.339], [1.731, 6.329, 7.454], [5.529, 12.906, 7.454], [5.205, 4.229, 7.655], [1.408, 10.807, 7.655], [1.021, 2.484, 7.339], [4.819, 9.061, 7.339], [3.681, 2.038, 7.194], [7.478, 8.616, 7.194], [6.004, 5.059, 8.875], [2.207, 11.636, 8.875], [0.212, 2.671, 8.875], [4.01, 9.248, 8.875], [1.379, 5.426, 8.875], [5.176, 12.003, 8.875], [2.391, 0.204, 8.875], [6.189, 6.781, 8.875], [6.223, 1.969, 8.875], [2.426, 8.546, 8.875], [2.779, 4.405, 8.875], [6.576, 10.982, 8.875], [0.0, 4.385, 8.875], [3.798, 10.962, 8.875], [5.406, 1.496, 10.315], [1.562, 8.103, 10.3], [3.624, 3.942, 10.334], [7.371, 10.529, 10.332], [2.477, 1.165, 10.322], [6.239, 7.767, 10.302], [1.393, 6.375, 10.336], [5.149, 12.935, 10.35], [5.236, 4.576, 10.354], [1.375, 11.182, 10.338], [1.06, 2.165, 10.305], [4.79, 8.726, 10.346], [3.834, 2.221, 10.337], [-0.009, 8.815, 10.276], [6.174, 5.032, 11.697], [2.228, 11.596, 11.738], [0.298, 2.595, 11.821], [3.967, 9.172, 11.838], [1.426, 5.482, 11.852], [5.098, 12.043, 11.882], [2.553, 0.136, 11.671], [6.363, 6.751, 11.64], [6.293, 1.954, 11.713], [2.328, 8.669, 11.722], [2.852, 4.505, 11.786], [6.495, 11.025, 11.752], [0.12, 4.321, 11.933], [3.785, 10.889, 12.009], [5.483, 1.579, 13.172], [1.541, 8.223, 13.193], [3.702, 4.309, 13.291], [-0.324, 10.766, 13.286], [1.849, 0.388, 13.225], [5.572, 6.938, 13.142], [1.365, 6.528, 13.226], [5.01, 13.08, 13.311], [5.241, 5.174, 13.16], [1.155, 11.78, 13.103], [1.03, 1.882, 13.191], [4.537, 8.292, 13.235], [4.275, 2.706, 13.52], [0.06, 9.082, 13.462], [8.417, 6.543, 15.282], [5.909, 5.831, 15.349], [10.881, 5.048, 15.589], [8.498, 9.328, 15.435], [5.993, 8.568, 15.006], [11.007, 7.611, 15.105], [8.568, 11.976, 15.286], [5.988, 11.098, 15.452], [11.076, 10.24, 15.39], [8.363, 14.664, 15.284], [5.981, 13.677, 15.381], [11.114, 12.839, 15.173], [8.397, 4.061, 15.382], [5.787, 16.358, 15.282], [10.948, 15.449, 15.353], [9.671, 5.86, 17.641], [7.151, 4.947, 17.566], [4.63, 4.067, 17.594], [9.731, 8.44, 17.563], [7.165, 7.6, 17.549], [4.671, 6.744, 17.544], [9.744, 11.107, 17.542], [7.187, 10.212, 17.582], [4.641, 9.329, 17.515], [9.685, 13.722, 17.561], [7.203, 12.851, 17.616], [4.638, 11.977, 17.632], [9.666, 16.342, 17.595], [7.152, 15.473, 17.572], [4.616, 14.582, 17.526], [8.438, 6.708, 19.841], [5.906, 5.831, 19.841], [10.97, 4.954, 19.841], [8.438, 9.339, 19.841], [5.906, 8.462, 19.841], [10.97, 7.585, 19.841], [8.438, 11.97, 19.841], [5.906, 11.093, 19.841], [10.97, 10.216, 19.841], [8.438, 14.601, 19.841], [5.906, 13.724, 19.841], [10.97, 12.847, 19.841], [8.438, 4.077, 19.841], [5.906, 16.355, 19.841], [10.97, 15.478, 19.841], [9.704, 5.831, 22.063], [7.172, 4.954, 22.063], [4.641, 4.077, 22.063], [9.704, 8.462, 22.063], [7.172, 7.585, 22.063], [4.641, 6.708, 22.063], [9.704, 11.093, 22.063], [7.172, 10.216, 22.063], [4.641, 9.339, 22.063], [9.704, 13.724, 22.063], [7.172, 12.847, 22.063], [4.641, 11.97, 22.063], [9.704, 16.355, 22.063], [7.172, 15.478, 22.063], [4.641, 14.601, 22.063]]}, "notes_on_the_results": {"warnings": ["Relaxed from where they part, the two sides would give 3.19 J/m². The work to part is less, since a side lies lower when it's relaxed as it was first made."]}, "run_times": ["search of a film's placings with PET-MAD (144 atoms): 218 s on 16 vCPUs (AMD EPYC).", "r²SCAN+rVV10 relaxation of a slab, 5 runs (60 to 144 atoms): 100 to 420 s each on 16 vCPUs (AMD EPYC, Intel Xeon).", "r²SCAN+rVV10 levels of a slab (144 atoms): 100 s on 16 vCPUs (Intel Xeon)."]}